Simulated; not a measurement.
{"material": "amorphous Si₁O₀.₄₄N₁.₀₄ on GaP", "family": "amorphous insulators on silicon, germanium and other cubic channels", "design": {"channel": "GaP", "host": "Si", "guest": null, "share": 0.4, "nitrogen": 0.7}, "what": "one periodic stack of amorphous Si₁O₀.₄₄N₁.₀₄ and GaP(001), with two interfaces", "formula": "Ga48N70O29P40Si61", "method": "A stack is periodic, with two abrupt interfaces on GaP(001), and has no native oxide, interlayer, hydrogen or fixed charge. Both of the channel's faces end in Ga. The insulator has just enough extra anions to take the electrons of the faces' cut bonds. The insulator was melted and quenched between the faces by the learned potential PET-MAD, with every mass set to 25 u, under restraints that keep the channel whole, its back bonds free of anions, the anions apart and the film unpolarised. Then r²SCAN relaxed it for up to about eight steps at one k-point, with the channel's inner planes held, and lined up the two sides by the potentials at their atoms. The insulator's edges are medians over 5 cells of the glass alone, which PET-MAD quenched and r²SCAN relaxed. They are from PBE0 with 1/ε∞ of exact exchange, in one snapshot of PET-MAD's zero-point and 300 K vibrations. The channel's edges are HSE06's at r²SCAN's lattice, with the valence edge raised as spin–orbit coupling raises r²SCAN's. The code is our DFT code, but for the channel's lattice and spin–orbit shift and the glass's ε∞, which are VASP's.", "check_against_measurements": {"summary": "This method failed its check, against internal photoemission from one group on 12 channels and photoemission from seven groups on silicon. Between channels, a change in the insulator's conduction edge over the channel's valence edge was 0.68 eV off (root mean square), where 0.5 was allowed and predicting no change gives 0.70. A change of insulator was 0.69 eV off for electrons, against 0.64, and 0.87 for holes, against 0.92. Without silica, both were about twice as far off as predicting no change. Against internal photoemission, the conduction edges of insulators other than silica lay 0.5 eV too low on silicon, on average, and 0.5 eV too high on germanium. Barriers for holes were 0.7 eV too high on average, and Al₂O₃'s and HfO₂'s on silicon 0.9 to 2.3 eV too high. Nine of the alloy channels weren't compared, SiGe among them. The channel's gap, which the barrier for electrons subtracts, is unchecked, as are the density, the permittivity and the bonds.", "properties": {}}, "caveats": ["The potential feels no long-range field, and it sets where the ions near the interface end up, and so the interface's dipole. Melting eight pairs again in r²SCAN moved their mean barriers by up to 0.7 eV, and the standard errors leave that out.", "A stack has a gap if r²SCAN gives it over 0.3 eV at its one k-point. The others are averaged in, and the mean is unsound if they are the majority.", "By our own rule, a cell is partly crystallised if its cations' strongest Bragg peak is over half a perfect crystal's. Glassy ones have 0.15 to 0.4 of it, and some lie between.", "The hybrid's gaps of these glasses can miss those of real films by about 2 eV either way. Silica's is 9.9 eV against a measured 8.9 (Afanas'ev and Stesmans, 2000)."], "this_stack": {"electron_barrier_ev": 2.609, "hole_barrier_ev": 0.942, "r2scan_gap_at_one_k_point_ev": 1.595}, "mean_of_all_stacks": {"electron_barrier_ev": 2.337, "hole_barrier_ev": 1.214, "percent_with_a_gap": 70.0}, "partly_crystallised": false, "strongest_bragg_peak_of_the_cations": 0.173, "mean_atom_of_the_channel_faces": {"bonds_to_insulator_anions": 1.75, "bonds_to_insulator_cations": 0.125, "bonds_along_the_face": 0.0, "share_with_under_four_bonds": 0.375}, "largest_force_left_ev_angstrom": 0.046, "quench_ps": 13.8, "structure_from_learned_potential": {"lattice_angstrom": [[10.9, 0.0, 0.0], [0.0, 10.9, 0.0], [0.0, 0.0, 31.942]], "sites_fractional": [["Ga", 0.0299, 0.0419, 0.4238], ["Ga", 0.2605, 0.2552, 0.4143], ["Ga", 0.0198, 0.5111, 0.425], ["Ga", 0.2737, 0.765, 0.4408], ["Ga", 0.4706, 0.9755, 0.4141], ["Ga", 0.7256, 0.2912, 0.4376], ["Ga", 0.4696, 0.4836, 0.4248], ["Ga", 0.7536, 0.7481, 0.4213], ["P", 0.1255, 0.3838, 0.3803], ["P", 0.3786, 0.123, 0.3745], ["P", 0.1269, 0.8725, 0.3903], ["P", 0.373, 0.6386, 0.3864], ["P", 0.6203, 0.3843, 0.3837], ["P", 0.8753, 0.1493, 0.3873], ["P", 0.6317, 0.8778, 0.3824], ["P", 0.8817, 0.6241, 0.3837], ["Ga", 0.9985, 0.2519, 0.3399], ["Ga", 0.2425, 0.9903, 0.3405], ["Ga", 0.0059, 0.7583, 0.342], ["Ga", 0.2564, 0.5115, 0.3409], ["Ga", 0.5071, 0.255, 0.339], ["Ga", 0.7628, 0.0141, 0.3424], ["Ga", 0.4998, 0.7477, 0.3405], ["Ga", 0.751, 0.4994, 0.3408], ["P", 0.125, 0.125, 0.2986], ["P", 0.375, 0.375, 0.2986], ["P", 0.125, 0.625, 0.2986], ["P", 0.375, 0.875, 0.2986], ["P", 0.625, 0.125, 0.2986], ["P", 0.875, 0.375, 0.2986], ["P", 0.625, 0.625, 0.2986], ["P", 0.875, 0.875, 0.2986], ["Ga", 0.0, 0.0, 0.2559], ["Ga", 0.25, 0.25, 0.2559], ["Ga", 0.0, 0.5, 0.2559], ["Ga", 0.25, 0.75, 0.2559], ["Ga", 0.5, 0.0, 0.2559], ["Ga", 0.75, 0.25, 0.2559], ["Ga", 0.5, 0.5, 0.2559], ["Ga", 0.75, 0.75, 0.2559], ["P", 0.125, 0.375, 0.2133], ["P", 0.375, 0.125, 0.2133], ["P", 0.125, 0.875, 0.2133], ["P", 0.375, 0.625, 0.2133], ["P", 0.625, 0.375, 0.2133], ["P", 0.875, 0.125, 0.2133], ["P", 0.625, 0.875, 0.2133], ["P", 0.875, 0.625, 0.2133], ["Ga", 0.0, 0.25, 0.1706], ["Ga", 0.25, 0.0, 0.1706], ["Ga", 0.0, 0.75, 0.1706], ["Ga", 0.25, 0.5, 0.1706], ["Ga", 0.5, 0.25, 0.1706], ["Ga", 0.75, 0.0, 0.1706], ["Ga", 0.5, 0.75, 0.1706], ["Ga", 0.75, 0.5, 0.1706], ["P", 0.125, 0.125, 0.128], ["P", 0.375, 0.375, 0.128], ["P", 0.125, 0.625, 0.128], ["P", 0.375, 0.875, 0.128], ["P", 0.625, 0.125, 0.128], ["P", 0.875, 0.375, 0.128], ["P", 0.625, 0.625, 0.128], ["P", 0.875, 0.875, 0.128], ["Ga", 0.9923, 0.0045, 0.0857], ["Ga", 0.2524, 0.2492, 0.0866], ["Ga", 0.9956, 0.5022, 0.0815], ["Ga", 0.2456, 0.7472, 0.0849], ["Ga", 0.5091, 0.9917, 0.0856], ["Ga", 0.7624, 0.2443, 0.0833], ["Ga", 0.508, 0.4953, 0.0855], ["Ga", 0.7524, 0.7432, 0.0819], ["P", 0.1278, 0.3636, 0.0383], ["P", 0.3907, 0.1299, 0.0486], ["P", 0.1131, 0.878, 0.0456], ["P", 0.3769, 0.6146, 0.0422], ["P", 0.6337, 0.365, 0.0402], ["P", 0.8824, 0.1216, 0.0355], ["P", 0.6305, 0.8707, 0.038], ["P", 0.8764, 0.6271, 0.0342], ["Ga", 0.0426, 0.2123, 0.9909], ["Ga", 0.2524, 0.0098, 0.0141], ["Ga", 0.9976, 0.8149, 0.9861], ["Ga", 0.3088, 0.4348, 0.0097], ["Ga", 0.5272, 0.2191, 0.9987], ["Ga", 0.7458, 0.0031, 0.9895], ["Ga", 0.4619, 0.7754, 0.0029], ["Ga", 0.744, 0.491, 0.9953], ["Si", 0.6441, 0.175, 0.5171], ["O", 0.4116, 0.5904, 0.8199], ["Si", 0.522, 0.4281, 0.7151], ["N", 0.6039, 0.7585, 0.6935], ["N", 0.7296, 0.1262, 0.8708], ["Si", 0.837, 0.5932, 0.9152], ["Si", 0.689, 0.4698, 0.6043], ["N", 0.5567, 0.1742, 0.6207], ["N", 0.7824, 0.8133, 0.6298], ["Si", 0.9723, 0.7153, 0.7326], ["Si", 0.1563, 0.8848, 0.7695], ["Si", 0.8908, 0.2511, 0.7724], ["Si", 0.6835, 0.0019, 0.8427], ["N", 0.1381, 0.8137, 0.9451], ["Si", 0.3194, 0.3325, 0.7745], ["N", 0.2217, 0.0195, 0.753], ["N", 0.7052, 0.5638, 0.6424], ["N", 0.4573, 0.9588, 0.7288], ["Si", 0.0811, 0.5066, 0.8602], ["N", 0.0381, 0.7932, 0.4945], ["Si", 0.4856, 0.8017, 0.7253], ["O", 0.4043, 0.4072, 0.7441], ["N", 0.9037, 0.4211, 0.5546], ["N", 0.3564, 0.8989, 0.9877], ["O", 0.3741, 0.1474, 0.4946], ["N", 0.2432, 0.6352, 0.4809], ["Si", 0.8523, 0.286, 0.5779], ["N", 0.148, 0.2116, 0.5442], ["O", 0.9259, 0.7371, 0.7873], ["Si", 0.6688, 0.2417, 0.6506], ["Si", 0.9159, 0.5771, 0.7905], ["Si", 0.915, 0.7379, 0.6431], ["O", 0.0105, 0.9934, 0.5594], ["Si", 0.7411, 0.8274, 0.6824], ["Si", 0.2333, 0.6925, 0.7391], ["N", 0.4739, 0.5423, 0.6826], ["Si", 0.0827, 0.1918, 0.4935], ["N", 0.0545, 0.8067, 0.631], ["N", 0.3975, 0.4746, 0.898], ["Si", 0.0834, 0.4615, 0.7573], ["Si", 0.419, 0.9428, 0.8683], ["O", 0.9603, 0.2065, 0.599], ["Si", 0.0729, 0.7206, 0.9104], ["N", 0.6094, 0.5047, 0.5603], ["N", 0.6282, 0.1096, 0.9629], ["Si", 0.8645, 0.8096, 0.9176], ["N", 0.2496, 0.9346, 0.672], ["N", 0.3116, 0.2286, 0.902], ["Si", 0.2321, 0.2783, 0.8582], ["O", 0.7825, 0.1731, 0.674], ["Si", 0.9253, 0.0414, 0.797], ["Si", 0.0973, 0.6536, 0.5049], ["Si", 0.9014, 0.424, 0.4998], ["O", 0.3674, 0.1919, 0.77], ["Si", 0.6891, 0.4434, 0.7979], ["N", 0.9593, 0.6014, 0.6215], ["O", 0.6194, 0.0227, 0.7967], ["O", 0.9755, 0.0033, 0.6779], ["N", 0.1092, 0.7885, 0.7289], ["Si", 0.523, 0.6448, 0.5712], ["N", 0.5009, 0.5339, 0.4814], ["N", 0.9549, 0.2795, 0.4826], ["N", 0.3146, 0.3937, 0.5211], ["Si", 0.0972, 0.9422, 0.6541], ["N", 0.3115, 0.9692, 0.9072], ["N", 0.7168, 0.1402, 0.4688], ["Si", 0.9451, 0.5679, 0.5702], ["Si", 0.366, 0.6132, 0.652], ["Si", 0.8565, 0.152, 0.4943], ["N", 0.0924, 0.6183, 0.558], ["Si", 0.0662, 0.1169, 0.5809], ["Si", 0.2897, 0.843, 0.9449], ["N", 0.3875, 0.9961, 0.8184], ["N", 0.9761, 0.7979, 0.8755], ["N", 0.5646, 0.9879, 0.8814], ["N", 0.597, 0.4358, 0.845], ["O", 0.9692, 0.3499, 0.7489], ["Si", 0.2859, 0.0913, 0.7955], ["N", 0.8738, 0.755, 0.6956], ["N", 0.8219, 0.9413, 0.8244], ["O", 0.8136, 0.3318, 0.881], ["O", 0.1987, 0.974, 0.5127], ["Si", 0.2903, 0.0459, 0.635], ["N", 0.2271, 0.6027, 0.6376], ["N", 0.7524, 0.4273, 0.4807], ["Si", 0.8525, 0.0627, 0.6996], ["N", 0.5628, 0.2814, 0.9081], ["N", 0.0419, 0.9353, 0.8011], ["Si", 0.1113, 0.6628, 0.6122], ["N", 0.9688, 0.5651, 0.7393], ["O", 0.7572, 0.7163, 0.8993], ["Si", 0.8034, 0.2295, 0.8419], ["Si", 0.4352, 0.2454, 0.6466], ["Si", 0.3222, 0.0221, 0.71], ["N", 0.258, 0.7669, 0.7866], ["N", 0.3829, 0.3413, 0.4404], ["N", 0.175, 0.1417, 0.4515], ["N", 0.7837, 0.5528, 0.8104], ["N", 0.3323, 0.3644, 0.8274], ["N", 0.5522, 0.3133, 0.6792], ["Si", 0.396, 0.7365, 0.8113], ["Si", 0.3574, 0.5504, 0.5066], ["N", 0.4801, 0.6776, 0.6212], ["Si", 0.9656, 0.3604, 0.9027], ["Si", 0.7562, 0.7518, 0.5246], ["N", 0.9456, 0.6828, 0.9424], ["Si", 0.7037, 0.8546, 0.5871], ["N", 0.3753, 0.7113, 0.9381], ["Si", 0.4186, 0.3333, 0.9237], ["N", 0.0066, 0.5312, 0.4818], ["Si", 0.9403, 0.8402, 0.8267], ["O", 0.6257, 0.4585, 0.7505], ["O", 0.4113, 0.7947, 0.8581], ["O", 0.3818, 0.0188, 0.5954], ["Si", 0.26, 0.1025, 0.9276], ["Si", 0.5838, 0.6349, 0.6601], ["N", 0.5552, 0.3009, 0.5082], ["Si", 0.4068, 0.2957, 0.49], ["O", 0.6104, 0.9493, 0.6076], ["O", 0.2029, 0.5503, 0.7375], ["N", 0.1021, 0.3536, 0.8741], ["N", 0.787, 0.1906, 0.5412], ["O", 0.5622, 0.0711, 0.5403], ["N", 0.5096, 0.7926, 0.7792], ["N", 0.3565, 0.9214, 0.4521], ["N", 0.0553, 0.5226, 0.8092], ["O", 0.3914, 0.6291, 0.5481], ["N", 0.1718, 0.1072, 0.9692], ["O", 0.1787, 0.342, 0.7624], ["Si", 0.5255, 0.056, 0.5896], ["O", 0.2, 0.1564, 0.8305], ["N", 0.7463, 0.3302, 0.6134], ["Si", 0.497, 0.9537, 0.7812], ["O", 0.3577, 0.7265, 0.7098], ["O", 0.7347, 0.7537, 0.4755], ["N", 0.6254, 0.7513, 0.5554], ["N", 0.1447, 0.0608, 0.6203], ["O", 0.742, 0.9624, 0.7025], ["O", 0.797, 0.8833, 0.5467], ["O", 0.9652, 0.2928, 0.9463], ["N", 0.3495, 0.1399, 0.6738], ["N", 0.8877, 0.1073, 0.7492], ["N", 0.7286, 0.4908, 0.934], ["Si", 0.2676, 0.3084, 0.5632], ["Si", 0.442, 0.4651, 0.8454], ["Si", 0.3189, 0.6037, 0.909], ["N", 0.9373, 0.1812, 0.8209], ["Si", 0.2843, 0.0378, 0.4781], ["Si", 0.6168, 0.1253, 0.91], ["O", 0.8454, 0.6444, 0.5416], ["N", 0.7538, 0.2972, 0.7963], ["N", 0.9817, 0.0536, 0.4856], ["N", 0.1751, 0.6137, 0.8877], ["Si", 0.0514, 0.9302, 0.5149], ["N", 0.9474, 0.5113, 0.8894], ["Si", 0.6665, 0.3955, 0.894], ["N", 0.8608, 0.9108, 0.9568], ["N", 0.3391, 0.2959, 0.6071], ["N", 0.4096, 0.3417, 0.9755], ["Si", 0.6132, 0.45, 0.5079]]}, "structure_after_r2scan": {"lattice_angstrom": [[10.9, 0.0, 0.0], [0.0, 10.9, 0.0], [0.0, 0.0, 31.942]], "sites_fractional": [["Ga", 0.0261, 0.0418, 0.4258], ["Ga", 0.2582, 0.2526, 0.4161], ["Ga", 0.0187, 0.5102, 0.4275], ["Ga", 0.2682, 0.7646, 0.4431], ["Ga", 0.4709, 0.9749, 0.4175], ["Ga", 0.7178, 0.2902, 0.4404], ["Ga", 0.4655, 0.4824, 0.4269], ["Ga", 0.7527, 0.7458, 0.4236], ["P", 0.124, 0.3823, 0.3817], ["P", 0.3783, 0.1213, 0.3761], ["P", 0.1242, 0.8731, 0.3915], ["P", 0.3704, 0.6382, 0.3878], ["P", 0.6175, 0.384, 0.385], ["P", 0.8729, 0.148, 0.3881], ["P", 0.6299, 0.8753, 0.3839], ["P", 0.8812, 0.6232, 0.3849], ["Ga", 0.9972, 0.2509, 0.3408], ["Ga", 0.2425, 0.9901, 0.3413], ["Ga", 0.0049, 0.7574, 0.3425], ["Ga", 0.2551, 0.5102, 0.3418], ["Ga", 0.5056, 0.2538, 0.3399], ["Ga", 0.7606, 0.0118, 0.3431], ["Ga", 0.4985, 0.7467, 0.3414], ["Ga", 0.7498, 0.4983, 0.3417], ["P", 0.125, 0.125, 0.2986], ["P", 0.375, 0.375, 0.2986], ["P", 0.125, 0.625, 0.2986], ["P", 0.375, 0.875, 0.2986], ["P", 0.625, 0.125, 0.2986], ["P", 0.875, 0.375, 0.2986], ["P", 0.625, 0.625, 0.2986], ["P", 0.875, 0.875, 0.2986], ["Ga", 0.0, 0.0, 0.2559], ["Ga", 0.25, 0.25, 0.2559], ["Ga", 0.0, 0.5, 0.2559], ["Ga", 0.25, 0.75, 0.2559], ["Ga", 0.5, 0.0, 0.2559], ["Ga", 0.75, 0.25, 0.2559], ["Ga", 0.5, 0.5, 0.2559], ["Ga", 0.75, 0.75, 0.2559], ["P", 0.125, 0.375, 0.2133], ["P", 0.375, 0.125, 0.2133], ["P", 0.125, 0.875, 0.2133], ["P", 0.375, 0.625, 0.2133], ["P", 0.625, 0.375, 0.2133], ["P", 0.875, 0.125, 0.2133], ["P", 0.625, 0.875, 0.2133], ["P", 0.875, 0.625, 0.2133], ["Ga", 0.0, 0.25, 0.1706], ["Ga", 0.25, 0.0, 0.1706], ["Ga", 0.0, 0.75, 0.1706], ["Ga", 0.25, 0.5, 0.1706], ["Ga", 0.5, 0.25, 0.1706], ["Ga", 0.75, 0.0, 0.1706], ["Ga", 0.5, 0.75, 0.1706], ["Ga", 0.75, 0.5, 0.1706], ["P", 0.125, 0.125, 0.128], ["P", 0.375, 0.375, 0.128], ["P", 0.125, 0.625, 0.128], ["P", 0.375, 0.875, 0.128], ["P", 0.625, 0.125, 0.128], ["P", 0.875, 0.375, 0.128], ["P", 0.625, 0.625, 0.128], ["P", 0.875, 0.875, 0.128], ["Ga", 0.9904, 0.0055, 0.0863], ["Ga", 0.2507, 0.2508, 0.087], ["Ga", 0.9953, 0.5026, 0.0821], ["Ga", 0.246, 0.7476, 0.0851], ["Ga", 0.5072, 0.9913, 0.0854], ["Ga", 0.7609, 0.2456, 0.0836], ["Ga", 0.5072, 0.4955, 0.0856], ["Ga", 0.7499, 0.7455, 0.0821], ["P", 0.1219, 0.3637, 0.0396], ["P", 0.3881, 0.1314, 0.0495], ["P", 0.1101, 0.8767, 0.0473], ["P", 0.3746, 0.6142, 0.0433], ["P", 0.6317, 0.3662, 0.041], ["P", 0.8774, 0.1205, 0.0367], ["P", 0.6239, 0.8678, 0.0379], ["P", 0.8757, 0.6293, 0.0355], ["Ga", 0.035, 0.2122, 0.9925], ["Ga", 0.2469, 0.0112, 0.0161], ["Ga", 0.9889, 0.8077, 0.9896], ["Ga", 0.301, 0.4372, 0.0112], ["Ga", 0.5226, 0.2216, 0.9995], ["Ga", 0.739, 0.0015, 0.9912], ["Ga", 0.4552, 0.7699, 0.0006], ["Ga", 0.7403, 0.4937, 0.9959], ["Si", 0.6369, 0.1728, 0.5195], ["O", 0.4022, 0.5914, 0.8231], ["Si", 0.5143, 0.4292, 0.7179], ["N", 0.5932, 0.7584, 0.696], ["N", 0.7195, 0.1273, 0.8731], ["Si", 0.8284, 0.5937, 0.9157], ["Si", 0.6817, 0.4688, 0.6071], ["N", 0.5499, 0.1709, 0.6248], ["N", 0.7724, 0.8123, 0.6325], ["Si", 0.9626, 0.714, 0.7348], ["Si", 0.1472, 0.884, 0.7725], ["Si", 0.8817, 0.2501, 0.7749], ["Si", 0.6748, 0.0012, 0.8457], ["N", 0.1315, 0.8092, 0.9492], ["Si", 0.3109, 0.3323, 0.7774], ["N", 0.2127, 0.0189, 0.7564], ["N", 0.6945, 0.5603, 0.6462], ["N", 0.4483, 0.9602, 0.7321], ["Si", 0.0743, 0.5052, 0.863], ["N", 0.0336, 0.7917, 0.4966], ["Si", 0.4758, 0.8023, 0.7285], ["O", 0.4002, 0.4066, 0.7486], ["N", 0.8954, 0.4194, 0.5568], ["N", 0.3503, 0.8991, 0.9906], ["O", 0.3672, 0.1466, 0.4969], ["N", 0.2363, 0.6322, 0.4823], ["Si", 0.8444, 0.2842, 0.5803], ["N", 0.1402, 0.2107, 0.5465], ["O", 0.9147, 0.7366, 0.7903], ["Si", 0.6618, 0.2419, 0.6537], ["Si", 0.9065, 0.5771, 0.7937], ["Si", 0.9054, 0.737, 0.6454], ["O", 0.0047, 0.9915, 0.5612], ["Si", 0.7309, 0.8267, 0.6849], ["Si", 0.224, 0.6921, 0.7427], ["N", 0.4617, 0.5424, 0.6856], ["Si", 0.0763, 0.1898, 0.4956], ["N", 0.0461, 0.8045, 0.6343], ["N", 0.3925, 0.4763, 0.9007], ["Si", 0.0743, 0.461, 0.7602], ["Si", 0.4106, 0.942, 0.8713], ["O", 0.9517, 0.2037, 0.6013], ["Si", 0.0666, 0.7196, 0.9132], ["N", 0.6023, 0.5027, 0.5628], ["N", 0.6223, 0.1098, 0.9654], ["Si", 0.8586, 0.81, 0.9199], ["N", 0.2399, 0.9361, 0.6752], ["N", 0.3038, 0.2304, 0.9052], ["Si", 0.2245, 0.2778, 0.8609], ["O", 0.7747, 0.1744, 0.6782], ["Si", 0.9175, 0.041, 0.8003], ["Si", 0.0907, 0.6516, 0.5073], ["Si", 0.8944, 0.4223, 0.502], ["O", 0.3584, 0.1917, 0.7738], ["Si", 0.6815, 0.4447, 0.8003], ["N", 0.9497, 0.6011, 0.6236], ["O", 0.6111, 0.0226, 0.8], ["O", 0.9669, 0.0019, 0.6806], ["N", 0.0993, 0.7873, 0.7325], ["Si", 0.5156, 0.6416, 0.5724], ["N", 0.4947, 0.5321, 0.4838], ["N", 0.9479, 0.2775, 0.485], ["N", 0.3083, 0.3919, 0.5234], ["Si", 0.0886, 0.9414, 0.6565], ["N", 0.3034, 0.9693, 0.9104], ["N", 0.7091, 0.1376, 0.471], ["Si", 0.9368, 0.5664, 0.5722], ["Si", 0.3576, 0.6022, 0.6512], ["Si", 0.8492, 0.1502, 0.4962], ["N", 0.0849, 0.6157, 0.5604], ["Si", 0.0585, 0.1155, 0.583], ["Si", 0.2818, 0.8443, 0.9477], ["N", 0.3795, 0.9963, 0.8218], ["N", 0.9708, 0.7984, 0.8784], ["N", 0.5565, 0.9867, 0.885], ["N", 0.5876, 0.4344, 0.8474], ["O", 0.9613, 0.3491, 0.7523], ["Si", 0.2768, 0.0904, 0.7986], ["N", 0.8636, 0.7535, 0.6981], ["N", 0.8144, 0.9411, 0.829], ["O", 0.803, 0.3314, 0.8839], ["O", 0.1924, 0.9747, 0.5143], ["Si", 0.2807, 0.0475, 0.6381], ["N", 0.2153, 0.5995, 0.6411], ["N", 0.7457, 0.4262, 0.4827], ["Si", 0.8446, 0.0617, 0.7025], ["N", 0.5553, 0.2821, 0.9119], ["N", 0.0331, 0.9345, 0.8046], ["Si", 0.102, 0.661, 0.6144], ["N", 0.9582, 0.5643, 0.7427], ["O", 0.7494, 0.7194, 0.9014], ["Si", 0.794, 0.2301, 0.8442], ["Si", 0.428, 0.2448, 0.6494], ["Si", 0.3132, 0.0228, 0.7129], ["N", 0.247, 0.766, 0.7909], ["N", 0.3798, 0.3394, 0.4424], ["N", 0.1694, 0.1404, 0.4533], ["N", 0.7763, 0.5517, 0.8155], ["N", 0.3225, 0.3651, 0.8305], ["N", 0.5447, 0.3144, 0.6822], ["Si", 0.387, 0.7375, 0.8141], ["Si", 0.3503, 0.5473, 0.5082], ["N", 0.4709, 0.6714, 0.6225], ["Si", 0.9562, 0.3588, 0.9046], ["Si", 0.749, 0.7516, 0.5269], ["N", 0.9364, 0.6811, 0.9442], ["Si", 0.6938, 0.8525, 0.5893], ["N", 0.3696, 0.7116, 0.9424], ["Si", 0.4108, 0.3349, 0.9262], ["N", 0.0012, 0.5283, 0.4843], ["Si", 0.9316, 0.8389, 0.8295], ["O", 0.6191, 0.4629, 0.7531], ["O", 0.4012, 0.7936, 0.8616], ["O", 0.373, 0.0209, 0.5988], ["Si", 0.2511, 0.1037, 0.9298], ["Si", 0.5732, 0.6341, 0.6626], ["N", 0.549, 0.2995, 0.5109], ["Si", 0.4015, 0.2944, 0.4922], ["O", 0.5986, 0.9445, 0.6101], ["O", 0.1933, 0.5498, 0.741], ["N", 0.0949, 0.3524, 0.8776], ["N", 0.7799, 0.1896, 0.5432], ["O", 0.5552, 0.0705, 0.5435], ["N", 0.5014, 0.7938, 0.7827], ["N", 0.3514, 0.9214, 0.4538], ["N", 0.0462, 0.5219, 0.8123], ["O", 0.3837, 0.6268, 0.5495], ["N", 0.1645, 0.1086, 0.9719], ["O", 0.1703, 0.3418, 0.7655], ["Si", 0.5172, 0.055, 0.5927], ["O", 0.1918, 0.1542, 0.8344], ["N", 0.7389, 0.3289, 0.6161], ["Si", 0.4885, 0.9543, 0.7841], ["O", 0.3485, 0.7282, 0.7157], ["O", 0.7295, 0.7553, 0.4776], ["N", 0.6177, 0.749, 0.5573], ["N", 0.1355, 0.06, 0.6228], ["O", 0.7343, 0.9611, 0.7054], ["O", 0.7883, 0.8828, 0.5496], ["O", 0.9532, 0.2936, 0.9489], ["N", 0.3402, 0.1417, 0.6771], ["N", 0.8802, 0.1054, 0.7523], ["N", 0.7191, 0.4934, 0.9356], ["Si", 0.26, 0.3073, 0.5655], ["Si", 0.433, 0.4655, 0.8476], ["Si", 0.3149, 0.6063, 0.9111], ["N", 0.9282, 0.1811, 0.8239], ["Si", 0.2785, 0.0374, 0.4796], ["Si", 0.6087, 0.1256, 0.9123], ["O", 0.8385, 0.6436, 0.5434], ["N", 0.7458, 0.2986, 0.799], ["N", 0.9752, 0.052, 0.4873], ["N", 0.1684, 0.6117, 0.8914], ["Si", 0.0459, 0.9292, 0.5167], ["N", 0.9398, 0.5091, 0.8919], ["Si", 0.6566, 0.3963, 0.8959], ["N", 0.8545, 0.9081, 0.9602], ["N", 0.332, 0.2958, 0.6096], ["N", 0.4028, 0.3436, 0.9782], ["Si", 0.6069, 0.4484, 0.5103]]}, "definitions": "The barrier for holes is the channel's valence edge less the insulator's, and that for electrons is the insulator's conduction edge less the channel's. By our own rule, the glass's valence edge passes over one filled level for every 20 anions, which in oxides usually puts it 0.2 to 0.7 eV under the highest, and with nitrogen can put it further. Its conduction edge passes over up to as many empty levels that are spread over fewer than ten atoms.", "run_times": ["r²SCAN and HSE06 on the channel's crystal in our DFT code (8 atoms): 15 s on 16 vCPUs (AMD EPYC).", "melt, quench and vibrations of the glass with PET-MAD, 6 runs (129 atoms): 2,822 to 3,154 s each on 4 vCPUs (AMD EPYC).", "r²SCAN relaxation of the glass in our DFT code, 5 runs (129 atoms): 83 to 142 s each on 16 vCPUs (AMD EPYC, Intel Xeon).", "levels of the glass in our DFT code, once with HSE06 and twice with dielectric-dependent PBE0, 5 runs (129 atoms): 141 to 441 s each on 16 vCPUs (AMD EPYC, Intel Xeon).", "r²SCAN relaxation of the glass in our DFT code, with no result: 363 s on 16 vCPUs (Intel Xeon).", "melt and quench of the insulator on the channel with PET-MAD, 10 runs (248 atoms): 1,281 to 1,720 s each on 16 vCPUs (AMD EPYC).", "r²SCAN relaxation of the stack in our DFT code, 10 runs (248 atoms): 133 to 294 s each on 16 vCPUs (AMD EPYC, Intel Xeon)."]}